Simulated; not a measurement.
{"formula": "K2Cu2HgCl6", "space_group": "C2/m", "property": "effective masses", "method": {"name": "r²SCAN+rVV10 without spin–orbit coupling or phonons, as the bare bands' conductivity masses, averaged over each edge's carriers at 300 K", "program": "The DFT code and BoltzTraP2 26.3.1"}, "notes": ["A carrier's mass is the harmonic mean over directions.", "The distance to the next band is the least at one k-point, among the states within 0.1 eV of the edge.", "The remaining notes are on the crystal's structure and ground state.", "r²SCAN binds monovalent Cu in halides too weakly against divalent Cu and the metal, by 0.3 to 0.5 eV for each Cu atom in our tests against measurement. So it makes the real CuCl, CuBr and CuI unstable, and halides with less Cu too stable.", "r²SCAN+rVV10 puts Cu's and Ag's filled d levels too high, so such a compound's gap is typically 1 to 2 eV too narrow, and can close."], "caution": "Some of these results are doubtful; see the notes after them.", "values": {"electron_mass_mₑ": 0.52, "electron_masses_by_direction_mₑ": {"along b": 0.35, "normal to the ab plane": 0.47, "along a": 1.3}, "electron_density_of_states_mass_mₑ": 0.58, "effective_density_of_conduction_states_at_300_K_per_cm3": 1.1e+19, "conduction_bottom_at": "Γ", "distance_to_the_next_conduction_band_eV": 3.07, "hole_mass_mₑ": 2.3, "hole_masses_by_direction_mₑ": {"along b": 1.1, "at 13° from [10−1]": 3.2, "at 21° from [101]": 12}, "hole_density_of_states_mass_mₑ": 2.9, "effective_density_of_valence_states_at_300_K_per_cm3": 1.2e+20, "valence_top_at": "Γ", "distance_to_the_next_valence_band_eV": 0.06}, "structure": {"cell": {"a": 12.635, "b": 7.162, "c": 7.16, "beta": 119.72}, "sites": [["K", "4i", 0.2326, 0, 0.7023], ["Cu", "4i", 0.4486, 0, 0.2922], ["Hg", "2a", 0, 0, 0], ["Cl", "4i", 0.2491, 0, 0.1468], ["Cl", "8j", 0.0574, 0.2494, 0.3084]], "relaxed_in": "r²SCAN+rVV10", "starting_structure": "a calculated one from the Alexandria database"}, "ground_state": {"method": "r²SCAN+rVV10", "program": "dft", "energy_above_hull_meV_per_atom": 53, "magnetic_order": "none"}, "notes_on_the_results": {"notes": ["The gap of these bands, 0.65 eV, is well under HSE06's with spin–orbit coupling, 1.72, so their edges may be other states than the real ones, or have other shapes."], "on_the_method": {"known_error": "These bands' gap is far from HSE06's, which our tests don't cover, and a light band's mass can then be off by a factor of two or more."}}, "run_times": {"this_property": ["r²SCAN+rVV10 single point with band energies, 6 runs (11 atoms, 96 k-points): from 8 s (bands at 56 k-points) to 27 s (bands at 287 k-points) on 16 vCPUs (Intel Xeon), summing to 1.8 min.", "BoltzTraP2, band interpolation and Boltzmann transport (11 atoms, 5 bands, 627 irreducible k-points): 32 s on 4 vCPUs (Intel Xeon).", "Together these used 31 vCPU-minutes."]}}